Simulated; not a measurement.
{"material": "Ti₃Pd₅ on Si(110)", "family": "metallic compounds on silicon and germanium", "design": {"semiconductor": "Si", "face": "(110)", "contact": "Ti3Pd5"}, "name": "Ti₃Pd₅ on Si(110)", "semiconductor": "Si", "semiconductor_face": "(110)", "contact": "Ti3Pd5", "contact_structure": "relaxed from COD 1522190", "contact_space_group": "P4/mmm", "spin": "none, so any magnetic order is left out", "terminating_element": null, "segregated_element": null, "method": "Periodic cells of alternating semiconductor and contact, each with two interfaces and its own orientation of the contact, which takes the strain. The learned potential PET-MAD chose each cell's endings and arrangement. Our DFT code then relaxed all but the semiconductor's middle in r²SCAN (PAW, 480 eV). A barrier joins r²SCAN's Fermi level to the bulk's HSE06 band edges through the electrostatic potential in that middle, with spin–orbit coupling in the valence edge. It and the interface energy are means of the cell's two interfaces. The interface energy is against the bulk semiconductor and the strained contact, whose strain energy is the learned potential's, at the chemical potentials given, which are in the middle of any range that is left free, and against the pure element for any added atoms. That with no reservoir has each cell at the potentials that favour it least, of those that the two crystals allow. A relaxation has settled once its forces are under 0.12 eV/Å and the next step promises under 0.03 eV, or once they are under 0.35 eV/Å and two steps have gained under 0.03 eV.", "check_against_measurements": {"summary": "This method failed its comparison with measurements on such contacts. Against published barriers of 12 compound contacts on Si and Ge, half of them sputtered nitrides and most with one reading, it was 0.30 eV off (root mean square). The difference between two contacts was 0.36 eV off, which is worse than the 0.26 eV of predicting none, and had the right sign in only 7 of 18 pairs that differ by 0.2 eV or more. Three of the nitrides, including the worst miss, had an amorphous layer at the interface, which the calculation lacks, but it fails without them too. SiGe and interface energies are unchecked. So these values are this method's, and aren't known to be a real contact's.", "properties": {}}, "notes": ["every interface is clean and at 0 K; the search lets the outer 3 to 4 Å of each crystal mix, which for a reactive metal can take up most or all of the contact, as that may be only 11 Å thick", "the search is short and can miss the lowest arrangement, and the barriers have no image lowering or band bending", "the k-mesh is shifted to leave out the zone's centre, so states at a band's very edge aren't sampled; a negative barrier means that the Fermi level lies in the band, and its size is rough", "VASP supplied the band edges' small steps from the k-mesh to the true extrema, and the spin–orbit shift"], "caution": "Some of these results are doubtful; see the notes after them.", "electron_barrier_eV": 0.51, "hole_barrier_eV": 0.61, "hse06_band_gap_eV": 1.12, "interface_energy_J_per_m2": -0.05, "interface_energy_with_no_reservoir_J_per_m2": 0.47, "values_are": "means over the cells", "cells_without_a_result": 0, "barrier_standard_error_eV": 0.14, "barrier_standard_error_is": "from the 0.14 eV by which such a contact's cells usually scatter", "chemical_potentials_against_the_elements_eV": {"Si": 0.0, "Ti": -0.86, "Pd": -0.51}, "cells": [{"contact_face": "(001)", "contact_strains_percent": [1.7, -4.1], "area_angstrom2": 62.8, "formula": "Pd38Si78Ti18", "electron_barrier_eV": 0.51, "hole_barrier_eV": 0.61, "interface_energy_J_per_m2": -0.05, "depth_of_the_deepest_atom_whose_bonding_differs_from_the_bulks_angstrom": 3.9, "k_mesh": [4, 4, 1], "largest_force_eV_per_angstrom": 0.101, "relaxation_settled": true, "thickest_mixed_layer_angstrom": 1.8, "contact_atoms": 56, "contact_atoms_over_3.6_angstrom_from_the_semiconductors": 30, "structure_from_the_learned_potential": {"lattice_angstrom": [[3.846, 5.44, 0.0], [-7.693, 5.44, 0.0], [-1.297, 3.602, 37.699]], "species": ["Pd", "Pd", "Pd", "Pd", "Pd", "Pd", "Ti", "Ti", "Ti", "Ti", "Ti", "Ti", "Pd", "Pd", "Pd", "Pd", "Pd", "Pd", "Si", "Si", "Si", "Si", "Si", "Si", "Pd", "Si", "Si", "Si", "Si", "Si", "Si", "Si", "Si", "Si", "Si", "Si", "Si", "Si", "Si", "Si", "Si", "Si", "Si", "Si", "Si", "Si", "Si", "Si", "Si", "Si", "Si", "Si", "Si", "Si", "Si", "Si", "Si", "Si", "Si", "Si", "Si", "Si", "Si", "Si", "Si", "Si", "Si", "Si", "Si", "Si", "Si", "Si", "Si", "Si", "Si", "Si", "Si", "Si", "Si", "Si", "Si", "Si", "Si", "Si", "Si", "Si", "Si", "Si", "Si", "Si", "Si", "Pd", "Si", "Si", "Si", "Si", "Si", "Si", "Pd", "Pd", "Pd", "Pd", "Pd", "Pd", "Ti", "Ti", "Ti", "Ti", "Ti", "Ti", "Pd", "Pd", "Pd", "Pd", "Pd", "Pd", "Pd", "Pd", "Pd", "Pd", "Pd", "Pd", "Ti", "Ti", "Ti", "Ti", "Ti", "Ti", "Pd", "Pd", "Pd", "Pd", "Pd", "Pd"], "cartesian_positions_angstrom": [[-0.146, 1.973, -15.951], [1.86, 4.863, -15.943], [-5.069, 5.628, -15.76], [-0.86, 6.641, -15.747], [-3.19, 8.256, -15.738], [-2.78, 3.962, -15.702], [-0.368, 4.272, -14.776], [-5.604, 7.985, -14.779], [1.452, 7.085, -14.679], [-3.542, 10.599, -14.702], [-2.962, 6.12, -14.167], [-1.075, 8.843, -14.098], [-0.193, 1.851, -13.084], [1.97, 4.92, -13.066], [-5.431, 6.062, -13.029], [-0.475, 6.205, -13.014], [-2.123, 3.861, -12.914], [-3.785, 8.378, -12.967], [1.476, 7.119, -11.893], [-3.487, 10.476, -11.917], [-1.759, 7.845, -11.772], [-4.195, 4.442, -11.786], [1.835, 2.647, -11.721], [-0.071, 4.159, -11.684], [-2.723, 3.404, -10.127], [-1.885, 6.815, -9.646], [-3.89, 5.582, -9.636], [-7.589, 5.529, -9.622], [1.85, 6.558, -9.567], [-5.768, 7.004, -9.591], [-0.104, 5.248, -9.56], [-1.966, 2.675, -7.714], [-3.861, 4.113, -7.74], [-3.792, 9.554, -7.725], [-1.905, 8.168, -7.715], [1.96, 2.796, -7.632], [-0.039, 4.001, -7.615], [-1.919, 6.814, -5.779], [-5.743, 6.807, -5.765], [-1.947, 1.332, -5.765], [-3.828, 5.443, -5.772], [0.018, 0.018, -5.783], [-0.025, 5.429, -5.756], [-3.846, 4.08, -3.846], [-3.846, 9.519, -3.846], [0.0, 4.08, -3.846], [-1.923, 8.159, -3.846], [1.923, 2.72, -3.846], [-1.923, 2.72, -3.846], [-1.923, 6.8, -1.923], [-5.77, 6.8, -1.923], [-1.923, 1.36, -1.923], [-3.846, 5.44, -1.923], [0.0, 0.0, -1.923], [0.0, 5.44, -1.923], [-3.846, 4.08, 0.0], [-3.846, 9.519, 0.0], [0.0, 4.08, 0.0], [-1.923, 8.159, 0.0], [1.923, 2.72, 0.0], [-1.923, 2.72, 0.0], [-1.923, 6.8, 1.923], [-5.77, 6.8, 1.923], [-1.923, 1.36, 1.923], [-3.846, 5.44, 1.923], [0.0, 0.0, 1.923], [0.0, 5.44, 1.923], [-3.846, 4.08, 3.846], [-3.846, 9.519, 3.846], [0.0, 4.08, 3.846], [-1.923, 8.159, 3.846], [1.923, 2.72, 3.846], [-1.923, 2.72, 3.846], [-1.9, 6.805, 5.765], [-5.802, 6.768, 5.764], [-1.928, 1.371, 5.778], [-3.833, 5.457, 5.782], [-0.034, -0.014, 5.758], [0.011, 5.437, 5.775], [-3.898, 9.432, 7.614], [-1.9, 8.228, 7.635], [-1.919, 2.718, 7.716], [-3.804, 4.104, 7.718], [-0.029, 4.101, 7.74], [1.868, 2.667, 7.716], [-3.964, 10.671, 9.563], [-1.94, 6.988, 9.589], [-5.859, 6.545, 9.566], [-3.76, 5.513, 9.617], [-0.061, 5.564, 9.638], [1.946, 6.795, 9.642], [1.134, 3.398, 10.13], [-3.938, 9.577, 11.685], [-2.026, 8.065, 11.721], [-0.365, 4.423, 11.782], [-1.777, 2.391, 11.765], [-3.5, 5.014, 11.908], [-6.23, 7.099, 11.891], [-3.8, 2.917, 12.969], [1.701, 3.84, 12.922], [-0.492, 0.75, 13.018], [-1.599, 6.039, 13.032], [-5.736, 4.903, 13.06], [-4.053, 7.274, 13.082], [-1.08, 3.376, 14.099], [0.868, 6.099, 14.174], [-3.558, 5.137, 14.694], [-6.253, 7.063, 14.684], [-1.76, 7.955, 14.798], [-4.213, 9.681, 14.756], [1.061, 3.953, 15.714], [-3.197, 2.812, 15.729], [-0.882, 1.167, 15.75], [-1.254, 5.592, 15.764], [-5.824, 4.824, 15.944], [-3.981, 7.37, 15.952], [-1.618, 7.879, 17.474], [0.84, 6.119, 17.538], [-4.342, 9.757, 17.414], [-3.502, 5.081, 17.478], [-1.077, 3.382, 17.504], [-6.317, 7.119, 17.443], [-1.386, 5.632, 18.918], [1.18, 3.849, 18.853], [-3.964, 7.452, 18.757], [-3.299, 2.929, 18.937], [-0.748, 1.093, 18.84], [-5.877, 4.754, 18.774], [-1.802, 7.957, 20.236], [0.92, 6.076, 20.275], [-4.243, 9.694, 20.155], [-3.764, 5.31, 20.223], [-0.944, 3.275, 20.256], [-6.184, 7.008, 20.195]]}, "structure_relaxed_in_r2scan": {"lattice_angstrom": [[3.846, 5.44, 0.0], [-7.693, 5.44, 0.0], [-1.299, 3.61, 37.743]], "species": ["Pd", "Pd", "Pd", "Pd", "Pd", "Pd", "Ti", "Ti", "Ti", "Ti", "Ti", "Ti", "Pd", "Pd", "Pd", "Pd", "Pd", "Pd", "Si", "Si", "Si", "Si", "Si", "Si", "Pd", "Si", "Si", "Si", "Si", "Si", "Si", "Si", "Si", "Si", "Si", "Si", "Si", "Si", "Si", "Si", "Si", "Si", "Si", "Si", "Si", "Si", "Si", "Si", "Si", "Si", "Si", "Si", "Si", "Si", "Si", "Si", "Si", "Si", "Si", "Si", "Si", "Si", "Si", "Si", "Si", "Si", "Si", "Si", "Si", "Si", "Si", "Si", "Si", "Si", "Si", "Si", "Si", "Si", "Si", "Si", "Si", "Si", "Si", "Si", "Si", "Si", "Si", "Si", "Si", "Si", "Si", "Pd", "Si", "Si", "Si", "Si", "Si", "Si", "Pd", "Pd", "Pd", "Pd", "Pd", "Pd", "Ti", "Ti", "Ti", "Ti", "Ti", "Ti", "Pd", "Pd", "Pd", "Pd", "Pd", "Pd", "Pd", "Pd", "Pd", "Pd", "Pd", "Pd", "Ti", "Ti", "Ti", "Ti", "Ti", "Ti", "Pd", "Pd", "Pd", "Pd", "Pd", "Pd"], "cartesian_positions_angstrom": [[-0.126, 1.981, -15.973], [1.845, 4.839, -15.969], [-5.115, 5.576, -15.781], [-0.809, 6.647, -15.776], [-3.153, 8.317, -15.735], [-2.776, 3.907, -15.743], [-0.38, 4.271, -14.794], [-5.57, 7.967, -14.799], [1.459, 7.079, -14.672], [-3.555, 10.614, -14.693], [-2.961, 6.105, -14.234], [-1.066, 8.836, -14.004], [-0.175, 1.875, -13.085], [1.962, 4.908, -13.092], [-5.427, 6.041, -13.037], [-0.484, 6.213, -13.03], [-2.114, 3.872, -12.931], [-3.759, 8.376, -12.958], [1.489, 7.126, -11.917], [-3.534, 10.504, -11.929], [-1.765, 7.817, -11.747], [-4.167, 4.446, -11.77], [1.846, 2.64, -11.74], [-0.054, 4.174, -11.711], [-2.699, 3.4, -10.122], [-1.886, 6.801, -9.624], [-3.897, 5.56, -9.611], [-7.606, 5.546, -9.624], [1.834, 6.572, -9.559], [-5.768, 7.002, -9.596], [-0.096, 5.241, -9.565], [-1.968, 2.661, -7.689], [-3.858, 4.104, -7.714], [-3.801, 9.566, -7.725], [-1.913, 8.173, -7.704], [1.961, 2.793, -7.635], [-0.047, 3.996, -7.614], [-1.924, 6.814, -5.776], [-5.746, 6.813, -5.764], [-1.951, 1.329, -5.758], [-3.835, 5.445, -5.768], [0.015, 0.018, -5.782], [-0.032, 5.425, -5.756], [-3.846, 4.08, -3.846], [-3.846, 9.519, -3.846], [0.0, 4.08, -3.846], [-1.923, 8.159, -3.846], [1.923, 2.72, -3.846], [-1.923, 2.72, -3.846], [-1.923, 6.8, -1.923], [-5.77, 6.8, -1.923], [-1.923, 1.36, -1.923], [-3.846, 5.44, -1.923], [0.0, 0.0, -1.923], [0.0, 5.44, -1.923], [-3.846, 4.08, 0.0], [-3.846, 9.519, 0.0], [0.0, 4.08, 0.0], [-1.923, 8.159, 0.0], [1.923, 2.72, 0.0], [-1.923, 2.72, 0.0], [-1.923, 6.8, 1.923], [-5.77, 6.8, 1.923], [-1.923, 1.36, 1.923], [-3.846, 5.44, 1.923], [0.0, 0.0, 1.923], [0.0, 5.44, 1.923], [-3.846, 4.08, 3.846], [-3.846, 9.519, 3.846], [0.0, 4.08, 3.846], [-1.923, 8.159, 3.846], [1.923, 2.72, 3.846], [-1.923, 2.72, 3.846], [-1.905, 6.81, 5.762], [-5.802, 6.765, 5.757], [-1.93, 1.37, 5.774], [-3.836, 5.455, 5.781], [-0.036, -0.017, 5.755], [0.005, 5.441, 5.767], [-3.902, 9.429, 7.61], [-1.894, 8.227, 7.636], [-1.92, 2.727, 7.702], [-3.808, 4.118, 7.721], [-0.018, 4.098, 7.711], [1.87, 2.654, 7.688], [-3.952, 10.671, 9.561], [-1.93, 6.992, 9.594], [-5.868, 6.562, 9.556], [-3.769, 5.536, 9.619], [-0.058, 5.548, 9.61], [1.952, 6.791, 9.619], [1.135, 3.385, 10.122], [-3.917, 9.598, 11.704], [-2.015, 8.067, 11.738], [-0.334, 4.43, 11.767], [-1.776, 2.364, 11.742], [-3.545, 5.047, 11.921], [-6.218, 7.11, 11.916], [-3.772, 2.92, 12.95], [1.718, 3.855, 12.931], [-0.498, 0.756, 13.026], [-1.595, 6.026, 13.028], [-5.744, 4.891, 13.084], [-4.035, 7.298, 13.08], [-1.074, 3.376, 14.001], [0.871, 6.09, 14.226], [-3.567, 5.154, 14.683], [-6.246, 7.059, 14.669], [-1.729, 7.943, 14.8], [-4.23, 9.688, 14.78], [1.051, 3.9, 15.732], [-3.176, 2.868, 15.732], [-0.836, 1.195, 15.77], [-1.294, 5.562, 15.774], [-5.836, 4.803, 15.963], [-3.96, 7.386, 15.965], [-1.615, 7.862, 17.478], [0.847, 6.113, 17.526], [-4.347, 9.762, 17.428], [-3.527, 5.102, 17.487], [-1.066, 3.383, 17.538], [-6.283, 7.096, 17.442], [-1.38, 5.636, 18.932], [1.182, 3.847, 18.877], [-3.96, 7.462, 18.798], [-3.297, 2.928, 18.94], [-0.746, 1.102, 18.851], [-5.877, 4.752, 18.799], [-1.797, 7.965, 20.257], [0.936, 6.066, 20.304], [-4.253, 9.725, 20.206], [-3.732, 5.284, 20.24], [-0.974, 3.291, 20.295], [-6.196, 7.001, 20.197]]}}], "notes_on_the_results": {"notes": ["in its cell the two crystals have mixed, so the interface isn't abrupt: the barrier there is that of the mixed layer found, and not of the contact's own crystal and face, and the interface energy includes the heat of that reaction, as far as this thin cell and short search let it go", "the search could add or remove atoms at the chemical potentials given, as if from a reservoir, and the interface energy includes what that gained; had the two crystals been their only source, with pure elements left over, the same cells would give 0.47 J/m², or less if those elements reacted in turn"]}, "run_times": ["structure search with the learned potential PET-MAD, 2 runs (134 to 227 atoms): 741 to 1,106 s each on 16 vCPUs (AMD EPYC, Intel Xeon).", "r²SCAN relaxation in our DFT code (134 atoms): 89 s on 16 vCPUs (AMD EPYC).", "r²SCAN single point in our DFT code (134 atoms): 985 s on 16 vCPUs (Intel Xeon)."]}